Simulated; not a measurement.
{"formula": "CaIr2Si2", "space_group": "I4/mmm", "property": "electron–phonon coupling and superconductivity", "method": {"name": "Harmonic phonons and their coupling to the electrons by linear response in PBEsol, with spin–orbit coupling, and then the isotropic Eliashberg equations, with an assumed μ* of 0.13, the conventional value (arXiv:cond-mat/9604124), which we take at the phonons' root mean square energy", "program": "dft", "known_error": "In our tests on 11 heavy superconductors it gave 0.4 to 3.4 times the measured transition temperatures, and typically 0.8 times."}, "notes": ["The mesh of phonons stands for a supercell 12 Å wide. The electrons' smearing of 0.4 eV, with which the phonons were calculated, can hide a weak charge-density wave. For the sums over the Fermi surface, the phonons and their coupling were interpolated onto a much denser mesh.", "A transition temperature of zero means that none was found down to 0.1 K.", "It's in PBEsol since we don't run r²SCAN's linear response with spin–orbit coupling."], "caution": "Some of these results are doubtful; see the notes after them.", "structure": {"cell": {"a": 4.087, "c": 9.98}, "sites": [["Ca", "2a", 0, 0, 0], ["Ir", "4d", 0, 0.5, 0.25], ["Si", "4e", 0, 0, 0.3738]], "relaxed_in": "r²SCAN", "starting_structure": "a calculated one from the Open Quantum Materials Database"}, "values": {"electron_phonon_coupling_lambda": 0.21, "lambda_by_the_element_that_moves": {"Ca": 0.03, "Ir": 0.11, "Si": 0.07}, "three_lowest_branches_share_of_lambda_percent": 28, "most_strongly_coupled_share_of_the_zone_that_gives_half_of_lambda_percent": 43, "superconducting_temperature_K": 0.0, "superconducting_temperature_at_other_mu_star_K": {"0.10": 0, "0.16": 0}, "superconducting_temperature_anisotropic_K": 0.0, "sommerfeld_coefficient_with_phonon_enhancement_mJ_per_K2_per_mol_of_formula_units": 3.9, "states_of_both_spins_at_fermi_level_per_eV_per_atom": 0.28, "plasma_energy_eV": 4.3, "root_mean_square_fermi_speed_1e6_m_per_s": 0.66, "coupling_weighted_logarithmic_mean_phonon_energy_meV": 22, "coupling_weighted_root_mean_square_phonon_energy_meV": 30, "lambda_times_mean_square_phonon_energy_meV2": 190, "phonon_energy_below_which_half_of_lambda_lies_meV": 19, "highest_phonon_energy_meV": 57}, "ground_state": {"method": "r²SCAN", "program": "dft", "energy_above_hull_meV_per_atom": 0, "magnetic_order": "none"}, "notes_on_the_results": {"notes": ["The values aren't for the structure given, but for the one to which it relaxes again in PBEsol without spin–orbit coupling, where its volume is 1.4% smaller.", "With an eighth of the points on the mesh for the Fermi surface, λ comes out within 1%. The full mesh's density of states is within 3% of the converged one. The phonons' own mesh wasn't refined. At q = (0.5, 0, 0.5) in the reciprocal axes of the cell that is given, where a distortion would double the primitive cell, the phonons are merely interpolated, so an instability there could be missed."]}, "run_times": {"this_property": ["PBEsol single point, 2 runs (5 atoms): 6 s (128 k-points) and 8 s (1,125 k-points) on 4 vCPUs (Intel Xeon).", "PBEsol relaxation (5 atoms, 512 k-points, 5 steps): 12 s on 4 vCPUs (Intel Xeon).", "PBEsol+SOC DFPT electron–phonon coupling with its ground state, Boltzmann resistivity and Eliashberg equations (5 atoms, 432 k-points, 16-point q-mesh, 16,000-point fine k- and q-mesh): 2.2 h on 60 vCPUs (Intel Xeon).", "Together these used 131 vCPU-hours."]}}